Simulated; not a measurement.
{"formula": "C18H12CrN3O2", "space_group": "P-1", "property": "band gap", "method": {"name": "HSE06, without phonons or spin–orbit coupling", "program": "dft", "known_error": "In our tests on 44 magnetic insulators of 3d metals, HSE06 missed the measured gap, mostly an edge of absorption, by 0.7 eV on average, and was usually too wide."}, "notes": ["The least direct gap is taken within one spin.", "Excitations within a partly filled d shell can absorb light far below this gap.", "Coordinates of k are in the reciprocal axes of the conventional cell.", "The remaining notes are on the crystal's structure and ground state.", "r²SCAN+rVV10 can choose the wrong magnetic order, or give one to a crystal that really has none."], "caution": "The crystal's structure or ground state is in some doubt; see the notes after the results.", "structure": {"cell": {"a": 7.109, "b": 8.138, "c": 12.974, "alpha": 80.45, "beta": 76.49, "gamma": 74.74}, "sites": [["N", "2i", 0.0117, 0.3601, 0.1797], ["N", "2i", 0.2212, 0.9927, 0.6266], ["N", "2i", 0.3669, 0.7166, 0.7738], ["H", "2i", 0.0768, 0.4387, 0.7311], ["H", "2i", 0.1245, 0.7421, 0.1374], ["H", "2i", 0.2122, 0.6176, 0.4119], ["H", "2i", 0.2203, 0.917, 0.9848], ["H", "2i", 0.2268, 0.1658, 0.7228], ["H", "2i", 0.2792, 0.8203, 0.2509], ["H", "2i", 0.2923, 0.3911, 0.5702], ["H", "2i", 0.3214, 0.1081, 0.2631], ["H", "2i", 0.3341, 0.6221, 0.9705], ["H", "2i", 0.3283, 0.325, 0.384], ["H", "2i", 0.4316, 0.0683, 0.8469], ["H", "2i", 0.4501, 0.3653, 0.8591], ["Cr", "2i", 0.1692, 0.7926, 0.7365], ["C", "2i", 0.0155, 0.5153, 0.1958], ["C", "2i", 0.1143, 0.122, 0.084], ["C", "2i", 0.1273, 0.2907, 0.0911], ["C", "2i", 0.1324, 0.6132, 0.1222], ["C", "2i", 0.214, 0.7893, 0.5199], ["C", "2i", 0.2269, 0.0445, 0.9949], ["C", "2i", 0.2308, 0.7427, 0.4195], ["C", "2i", 0.2372, 0.9554, 0.5262], ["C", "2i", 0.2406, 0.1442, 0.6409], ["C", "2i", 0.2465, 0.5472, 0.0303], ["C", "2i", 0.249, 0.3803, 0.0122], ["C", "2i", 0.2692, 0.8589, 0.3284], ["C", "2i", 0.2754, 0.0725, 0.4349], ["C", "2i", 0.2773, 0.2687, 0.5548], ["C", "2i", 0.2908, 0.0205, 0.3341], ["C", "2i", 0.2953, 0.2329, 0.4524], ["C", "2i", 0.3467, 0.1335, 0.9155], ["C", "2i", 0.3594, 0.2975, 0.9218], ["O", "2i", 0.0042, 0.9479, 0.8362], ["O", "2i", 0.177, 0.6918, 0.6107]], "relaxed_in": "r²SCAN+rVV10", "starting_structure": "a measured one from the Crystallography Open Database"}, "values": {"band_gap_eV": 2.56, "gap_type": "indirect", "valence_top_at": "zone-boundary point k = (0.5, 0, 0.5)", "conduction_bottom_at": "zone-boundary point k = (0, 0, 0.5)", "least_direct_gap_eV": 2.59, "least_direct_gap_at": "zone-boundary point k = (0.5, 0, 0.5)"}, "ground_state": {"method": "r²SCAN+rVV10", "program": "dft", "energy_above_hull_meV_per_atom": 242, "band_gap_eV": 1.86, "magnetic_order": "ferromagnetic", "kind_of_order_is_decided_in_this_method": false}, "notes_on_the_results": {"notes": ["Both edges belong to the majority spin.", "The remaining notes are on the crystal's structure and ground state.", "The magnetic order is undecided, since the lowest states are too close to rank with confidence. The spins lie 7.1 Å or more apart and hardly couple, so they would be paramagnetic at all but the lowest temperatures."]}, "run_times": {"this_property": ["HSE06 single point with band energies (72 atoms, 12 k-points, bands at 7 k-points, spin-polarised): 4.2 min on 32 vCPUs (Intel Xeon)."]}}